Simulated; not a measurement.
{"film": "amorphous In–Ga–Zn oxide (In:Ga:Zn = 1:3:2)", "defect": "an oxygen vacancy", "method": "Plane-wave PAW DFT in VASP 6.6.1, with the potentials In_d, Ga_d_GW, Zn, O and H, at 450 eV, in a periodic amorphous cell of about 72 metal atoms, made self-consistent at the one k-point (¼, ¼, ¼). Each run begins with a rough one in PBEsol, which in a charged cell gives a BRMIX warning, as it starts from neutral atoms. Every run is a single point at a structure that r²SCAN relaxed in our DFT code, in a cell that a learned potential had quenched. A defect's structure is a minimum from a search about one site. It needn't be the lowest there, nor its charge the stable one. The cell has one defect for about 100 O, and a uniform background cancels any charge. Its O are matched to the perfect film's by the least movement, which also names any vacant site, and a distance from the defect is from the nearest of that site and its H. r²SCAN and LAK are meta-GGAs, and HSE06 is a screened hybrid. A quadrupole coupling, as NMR sees it, is C_Q = eQV_zz/h, where V_zz is the largest principal value in size of the electric field gradient at the nucleus, with the atoms at rest and no spin. η is that tensor's asymmetry, from 0 to 1, and near 1 the sign of C_Q means little. Q is 2.85783 for ²H, −25.58 for ¹⁷O, 772 for ¹¹⁵In, 107 for ⁷¹Ga and 122 for ⁶⁷Zn, in mb (Pyykkö, Mol. Phys. 116, 1328, 2018), the last good to 8%. The cores are frozen, so their polarisation is left out. The atoms described are any H, any hydroxyl's O, the nearest metal to any H on metal and, where electrons are trapped, the nearby metal or pair of metals whose spheres gain most s electrons in r²SCAN. Beside an H, those must also match the metals that hold the electrons in our DFT code. If that leaves no O or no metal, the most changed one is added, which is that within 4 Å whose 1s level the defect moves most, up or down. In, Ga and Zn count as bonded to O within 2.65, 2.35 and 2.5 Å, and to H within 2.45, 2.2 and 2.25, and H to O within 1.3.", "film's_making": "The film is modelled by 8 cubic, periodic and stoichiometric cells of 168 atoms, with no surface and no hydrogen of their own. A learned potential cooled each from a melt, at 10 K/ps from 1,900 to 700 K, at no pressure. r²SCAN relaxed the cells to zero pressure, though a cube keeps a shear stress of about 1 GPa, and aged them: it put a vacancy (neutral, and +2) or a proton at each O, or a hydride beside each metal atom, relaxed, undid that and relaxed again, and kept any form that was over 0.04 eV lower with no O–O or metal–metal bond. A wider search can still find lower ones. A sputtered or ALD film isn't made so, and its structure may differ.", "known_errors": "Against PySCF's r²SCAN with all electrons in 11 small molecules, the gradients at In, Ga and Zn were on average 10 to 12% too small with the usual potentials, and 2 to 4% with semicore ones, which free the next s and p shells. With either they were about 4% too small at O, and 3% too large at H. In four cells of amorphous InGaZnO₄, semicore potentials raised In's by 10%, Ga's by 9% and Zn's by 4%. No value here is corrected for that. In five defects' cells with the usual potentials, a cutoff of 600 eV or four k-points moved an element's in r²SCAN by under 1% on average. No larger cell was tried, and no second code has repeated a film.", "lab_check": "Against seven measured couplings of Zn, Ga and O in crystalline oxides and hydroxides, r²SCAN's median miss was 20%, which misses our bar of 15%, LAK's 20% and HSE06's 18%. r²SCAN's were 20 to 26% too small at three Ga, 43% at the one Zn, and up to 17% too large at three O. With semicore potentials, which we tried afterwards, its median miss was 18%. We found none at In or H, or in a film.", "series": "Quadrupole couplings: oxygen vacancies in amorphous In–Ga–Zn oxide (In:Ga:Zn = 1:3:2)", "cell": {"name": "cell 2, site 167", "atoms_with_no_defect": "In12 Ga36 Zn24 O96", "side_Å": 12.81, "film's_density_g/cm³": 5.48}, "charge": "0", "metals_about_the_vacant_site_in_the_perfect_film": "InGaZn", "atoms_within_4_Å_of_the_defect_or_described_below,_by_their_numbers_in_this_cell,_xyz_in_Å": "the vacant site: 0.00 0.00 0.00; Zn 64: 0.97 -1.00 -0.90; In 4: 1.58 0.94 0.89; Ga 40: -2.47 0.78 0.11; O 152: -1.40 2.17 0.76; O 132: 0.40 0.45 2.67; O 101: -2.40 0.64 -1.73; O 162: -2.88 -1.04 0.29; O 96: 1.87 -2.46 0.07; Zn 52: 0.04 -1.41 2.91; O 148: 0.42 -2.02 -2.56; O 110: -0.40 2.77 -1.94; Ga 18: -0.48 3.52 -0.25; O 111: 1.26 3.33 0.46; O 137: -1.38 -2.59 2.24; O 145: 3.39 1.81 -0.07; O 128: 3.33 -0.64 1.83; Ga 28: 3.50 -1.62 0.25; O 86: -0.87 -3.74 -0.65; Ga 33: -2.92 -1.64 2.03; Ga 44: -2.13 2.35 -2.33; O 117: -2.78 0.01 2.80", "about_this_form": ["The perfect film here is a lower form of the cell, to which the search for this defect led."], "nuclei": [{"nucleus": "¹⁷O of atom 86", "is": "the most changed O within 4 Å", "neighbours_(and_how_many_O_each_metal_has)": "Ga at 1.82 Å (4 O), Ga at 1.83 Å (4 O), Zn at 2.06 Å (4 O)", "from_the_defect_Å": 3.9, "in_the_perfect_film": "Ga at 1.86 Å (4 O), Ga at 1.87 Å (4 O), Zn at 2.16 Å (4 O), Zn at 2.33 Å (4 O)", "moved_from_there_Å": 0.17, "in_the_perfect_film_in_r²SCAN": {"C_Q_MHz": 3.25, "η": 0.91}, "C_Q_MHz": {"r²SCAN": 4.43, "LAK": 4.13, "HSE06": 4.61}, "η": {"r²SCAN": 0.71, "LAK": 0.71, "HSE06": 0.73}}, {"nucleus": "¹¹⁵In of atom 4", "is": "a metal with a share of the trapped electrons", "neighbours": "O at 2.19, 2.23, 2.35, 2.45 and 2.55 Å; nearest metal Zn at 2.72 Å", "from_the_defect_Å": 2.04, "in_the_perfect_film": "O at 2.07, 2.10, 2.16, 2.25, 2.42 and 2.44 Å; nearest metal Zn at 3.14 Å", "moved_from_there_Å": 0.25, "s_electrons_gained_in_r²SCAN": 0.12, "in_the_perfect_film_in_r²SCAN": {"C_Q_MHz": 370, "η": 0.74}, "C_Q_MHz": {"r²SCAN": 356, "LAK": 356, "HSE06": 377}, "η": {"r²SCAN": 0.27, "LAK": 0.31, "HSE06": 0.3}}, {"nucleus": "⁶⁷Zn of atom 64", "is": "a metal with a share of the trapped electrons", "neighbours": "O at 1.97 and 2.02 Å; nearest metal In at 2.72 Å", "from_the_defect_Å": 1.66, "in_the_perfect_film": "O at 1.86, 1.93, 1.95 and 2.33 Å; nearest metal Zn at 2.87 Å", "moved_from_there_Å": 0.84, "s_electrons_gained_in_r²SCAN": 0.09, "in_the_perfect_film_in_r²SCAN": {"C_Q_MHz": 39.7, "η": 0.42}, "C_Q_MHz": {"r²SCAN": 36.5, "LAK": 37.2, "HSE06": 37.3}, "η": {"r²SCAN": 0.36, "LAK": 0.38, "HSE06": 0.38}}], "other_atoms_within_4_Å": {"columns": "the atom (and its neighbours), its distance from the defect in Å, C_Q in MHz in the perfect film in r²SCAN, the same here in r²SCAN, LAK and HSE06, and η here in r²SCAN", "rows": ["Ga 40 (4 O) 2.59 15.7 19.8 19.8 20.5 0.88", "O 152 (Ga2Zn) 2.69 5.23 -5.95 -5.73 -6.12 0.94", "O 132 (In2Zn) 2.74 3.95 4.03 3.76 4.15 0.48", "O 101 (Ga2Zn) 3.03 5.44 5.47 5.07 5.68 0.45", "O 162 (Ga3) 3.08 5.97 5.52 5.16 5.73 0.22", "O 96 (GaZn2) 3.09 5.03 5.02 4.65 5.16 0.81", "Zn 52 (4 O) 3.24 23.4 25.3 25.8 25.8 0.53", "O 148 (Ga2Zn) 3.28 5.36 5.59 5.22 5.81 0.27", "O 110 (Ga2Zn) 3.40 3.85 3.74 3.49 3.88 0.39", "Ga 18 (4 O) 3.56 15.3 15.6 15.6 15.9 0.56", "O 111 (InGa2Zn) 3.59 -2.37 2.51 2.38 2.60 0.56", "O 137 (Ga2Zn) 3.69 5.26 5.49 5.20 5.61 0.40", "O 145 (InGa2) 3.84 4.53 2.13 2.01 2.21 0.43", "O 128 (In2GaZn) 3.86 -3.80 -3.90 -3.73 -4.03 0.81", "Ga 28 (4 O) 3.87 -7.5 -8.9 8.8 9.2 0.99", "Ga 33 (4 O) 3.91 10.2 -11.4 -11.3 -11.9 0.94", "Ga 44 (4 O) 3.93 6.9 9.9 9.8 10.2 0.24", "O 117 (In2Ga) 3.95 3.68 3.79 3.53 3.99 0.52"]}, "run_times": ["r²SCAN ground state, with core levels and field gradients, in VASP, 2 runs (167 to 168 atoms): 677 to 809 s each on 16 vCPUs (AMD EPYC, Intel Xeon).", "LAK ground state, with core levels and field gradients, in VASP (167 atoms): 573 s on 16 vCPUs (AMD EPYC).", "HSE06 ground state, with core levels and field gradients, in VASP (167 atoms): 3,144 s on 16 vCPUs (AMD EPYC)."]}